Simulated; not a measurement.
{"formula": "Ba2PdIrO6", "space_group": "C2/m", "property": "orbital make-up of the electronic states", "method": {"name": "r²SCAN, with Löwdin's projections of the states", "program": "our DFT code", "known_error": "In our tests on 61 crystals, our DFT code and VASP agreed within 0.05 eV on a centre and 1 point on a share nine times in ten, but another choice of orbitals often changes a share by 10 to 60% of itself, and typically moves a centre by 0.1 eV, or by 0.3 for an early metal's d and 0.7 for a metal's p."}, "notes": ["Our DFT code projects the states on free atoms' orbitals, made orthogonal by Löwdin's method, and our own script averages over energy, so counts and shares are approximate.", "A shell's centre is the mean energy of the middle 80% of its filled states, over all its element's atoms, and its marks are the means around their 10% and 90% points. Its count includes its share of the bonds, so a formally empty shell has one too.", "What a shell has below the lowest energy that is counted, as in the 2s bands of N, O and F, is left out, so its count can be short.", "Energies are from the valence-band top, and states are counted down to −12 eV, or −17 for Ba 5p. A shell may have gaps between its marks, so its centre is a mean and needn't be a level. Weight in a distant band can pull a mark far out, and the centre too.", "The shares of the highest filled and the lowest empty state are means over any states that are degenerate with them. Those within 0.3 eV can differ, since a flatter band nearby can outweigh that state.", "The rest of the states lies in shells that aren't named, such as most elements' outer s, or in no orbital, as between the atoms. Most metals' empty p shells aren't projected on, so their neighbours' counts and shares take in part of that weight.", "The empty d shell of Ba is projected on for the shares, and not for the counts.", "The d shell of Ba is wide enough to take in part of the neighbours' states, so its weight in the filled states can be too high.", "These states are calculated without spin–orbit coupling, which would split Ba 5p and Ir 5d, and could mix or swap the make-up of the band edges.", "The remaining notes are on the crystal's structure and ground state.", "The ground state's two gaps alone don't show whether spin–orbit coupling has inverted the bands.", "With spin–orbit coupling a gap in r²SCAN is usually too narrow, unless the bands are inverted, so it needn't be nearer the real one than the gap without.", "The magnetic orders were compared without spin–orbit coupling, which is strong on Ir, and can change which is lowest.", "r²SCAN can choose the wrong magnetic order, or give one to a crystal that really has none."], "caution": "The crystal's structure or ground state is in some doubt; see the notes after the results.", "values": {"filled_shells": {"Ba 5p": {"electrons_per_atom": 5.9, "centre_eV": -12.14, "lower_mark_eV": -12.4, "upper_mark_eV": -11.3}, "Pd 4d": {"electrons_per_atom": 8.0, "centre_eV": -4.63, "lower_mark_eV": -6.8, "upper_mark_eV": -1.7}, "Ir 5d": {"electrons_per_atom": 6.6, "centre_eV": -3.78, "lower_mark_eV": -6.7, "upper_mark_eV": -0.3}, "O 2p": {"electrons_per_atom": 4.9, "centre_eV": -3.71, "lower_mark_eV": -6.3, "upper_mark_eV": -1.5}}, "shares_within_0.3_eV_of_the_valence_band_top_percent": {"O 2p": 45, "Ir 5d": 42, "Pd 4d": 8, "Ba 5d": 3, "the rest": 2}, "shares_within_0.3_eV_of_the_conduction_band_bottom_percent": {"Ir 5d": 61, "O 2p": 28, "Pd 4d": 7, "Ba 5d": 2, "the rest": 2}, "shares_of_the_highest_filled_state_percent": {"O 2p": 47, "Ir 5d": 39, "Pd 4d": 10, "Ba 5d": 2, "the rest": 2}, "shares_of_the_lowest_empty_state_percent": {"Ir 5d": 62, "O 2p": 25, "Pd 4d": 8, "Ba 5d": 1, "the rest": 3}}, "structure": {"cell": {"a": 9.988, "b": 5.729, "c": 5.319, "beta": 99.67}, "sites": [["Ba", "4i", 0.333, 0, 0.2556], ["Pd", "2a", 0, 0, 0], ["Ir", "2c", 0, 0, 0.5], ["O", "4i", 0.1547, 0, 0.7958], ["O", "8j", 0.079, 0.2303, 0.281]], "relaxed_in": "r²SCAN", "starting_structure": "a calculated one from the Alexandria database"}, "ground_state": {"method": "r²SCAN", "program": "our DFT code", "energy_above_hull_meV_per_atom": 72, "magnetic_order": "antiferromagnetic", "kind_of_order_is_decided_in_this_method": false}, "notes_on_the_results": {"notes": ["The highest energy at which Ba 5p holds most of the states is −11.83 eV, and the next band begins 3.65 eV above that.", "The remaining notes are on the crystal's structure and ground state.", "The crystal's relaxation began in space group P-3m1 with 10 atoms in the primitive cell, and didn't keep that symmetry.", "The magnetic order is undecided, since the lowest states are too close to rank with confidence.", "Without a U, the gap in r²SCAN of a compound with moments on an open d shell can be several times too narrow."]}, "run_times": {"this_property": ["Our DFT code, r²SCAN single point with density of states, 2 runs (20 atoms, 6×6×6 k-mesh, 11×11×11 k-mesh for the density of states, spin-polarised): 3.3 min each on 16 vCPUs (AMD EPYC).", "Of these, the runs added for the analysis of the shells (methods run: r²SCAN) used 53 vCPU-minutes.", "Of these, the runs added for the analysis of the band edges (methods run: r²SCAN) used 53 vCPU-minutes.", "A calculation may also rest on runs that weren't added for it."]}}